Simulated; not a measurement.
{"formula": "Ag3RuF6", "space_group": "P2_1/c", "property": "a calculation that gave no result", "of": {"calculation": "magnetocrystalline anisotropy", "settings": {"functional": "r2SCAN", "self-consistent": false}}, "method": {"name": "magnetocrystalline anisotropy, for the crystal as relaxed in r²SCAN", "program": "dft"}, "notes": ["The remaining notes are on the crystal's structure and ground state.", "r²SCAN can choose the wrong magnetic order, or give one to a crystal that really has none."], "caution": "The crystal's structure or ground state is in some doubt; see the notes after the results.", "structure": {"cell": {"a": 5.858, "b": 6.105, "c": 9.23, "beta": 121.02}, "sites": [["Ag", "2a", 0, 0, 0], ["Ag", "4e", 0.196, 0.0811, 0.74], ["Ru", "2d", 0.5, 0, 0.5], ["F", "4e", 0.1595, 0.1643, 0.4436], ["F", "4e", 0.2756, 0.7327, 0.4268], ["F", "4e", 0.4158, 0.0502, 0.2652]], "relaxed_in": "r²SCAN", "starting_structure": "a calculated one from the Alexandria database"}, "ground_state": {"method": "r²SCAN", "program": "dft", "energy_above_hull_meV_per_atom": 41, "magnetic_order": "ferromagnetic", "kind_of_order_is_decided_in_this_method": false}, "notes_on_the_results": {"notes": ["The anisotropy is not settled, since second variation couldn't be solved, and self-consistent runs alone aren't made for an order of so low a symmetry. The finest k-mesh has 60 points, with a smearing of 0.05 eV.", "The remaining notes are on the crystal's structure and ground state.", "The magnetic order is undecided, since the lowest states are too close to rank with confidence.", "Without a U, the gap in r²SCAN of a compound with moments on an open d shell can be several times too narrow.", "The ground state leaves out spin–orbit coupling, which is strong on Ru, and can change or remove the moments, and with them the order and any gap."]}, "run_times": {"this_calculation": ["r²SCAN single point with force-theorem magnetic anisotropy, stopped by an error (20 atoms, 60 k-points, spin-polarised): 41 s on 16 vCPUs (AMD EPYC).", "r²SCAN single point (20 atoms, 60 k-points, spin-polarised): 25 s on 16 vCPUs (AMD EPYC).", "pymatgen, Ewald sums of magnetic dipoles: 1 s on 4 vCPUs (AMD EPYC).", "Together these used 18 vCPU-minutes."]}}